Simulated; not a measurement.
{"formula": "Y3RhPt2Ga2Sn", "space_group": "Amm2", "property": "electric field gradients and quadrupole couplings", "method": {"name": "r²SCAN", "program": "dft", "known_error": "These runs use's own PAW data, which differ from the ground state's."}, "notes": ["The gradients are for atoms at rest. Vzz is the tensor's principal value of largest size. A coupling is the size of eQVzz/h, for the isotope's tabulated quadrupole moment Q (Stone, IAEA, INDC(NDS)-0833, 2021). A site's number counts its element's sites in the structure's order.", "Spin–orbit coupling is left out, which can move the gradients at and beside Pt and Sn. In our tests it moved some heavy elements' by next to nothing, and Bi's in Bi₂Se₃ by over half.", "At Y1, Y2, Rh, Ga and Sn, a coarser mesh of k-points may change the gradient by up to a quarter, or by 0.04 × 10²¹ V/m² where it is small.", "We haven't compared a gradient at Pt with measurement, so the known error doesn't cover it."], "caution": "Some of these results are doubtful; see the notes after them.", "structure": {"cell": {"a": 3.757, "b": 12.857, "c": 7.469}, "sites": [["Y", "2a", 0, 0, 0], ["Y", "4d", 0, 0.2078, 0.4006], ["Rh", "2a", 0, 0, 0.6178], ["Pt", "4e", 0.5, 0.1682, 0.1022], ["Ga", "4e", 0.5, 0.1277, 0.7293], ["Sn", "2b", 0.5, 0, 0.3544]], "relaxed_in": "r²SCAN", "starting_structure": "a calculated one from the Open Quantum Materials Database"}, "values": {"sites": {"Y1": {"Vzz_1e21_V_per_m2": 1.4, "asymmetry": 0.98}, "Y2": {"Vzz_1e21_V_per_m2": 3.53, "asymmetry": 0.43}, "Rh": {"Vzz_1e21_V_per_m2": 7.36, "asymmetry": 0.66}, "Pt": {"Vzz_1e21_V_per_m2": 43.5, "asymmetry": 0.08, "Vzz_axis": "along a"}, "Ga": {"Vzz_1e21_V_per_m2": 1.48, "asymmetry": 0.12, "isotope": "69Ga", "quadrupole_coupling_size_MHz": 6.13, "highest_NQR_line_MHz": 3.07}, "Sn": {"Vzz_1e21_V_per_m2": -6.81, "asymmetry": 0.13}}}, "ground_state": {"method": "r²SCAN", "program": "dft", "energy_above_hull_meV_per_atom": 22, "magnetic_order": "none"}, "notes_on_the_results": {"notes": ["By Löwdin's projections in the DFT code, Pt's d orbitals hold 9.02 electrons, and dxy + dx²−y² − (dxz + dyz)/2 − dz² is −0.01, with z along the axis of Vzz. These counts move charge from anions to cations, so they compare only between sites with like neighbours, and to about 0.03 electron. A positive imbalance makes Vzz more positive, but uneven p orbitals, which aren't counted, often outweigh it.", "The gradient at Pt is what is left of large parts that cancel.", "Where the asymmetry is near 1, Vzz's sign and axis say little."]}, "run_times": {"this_property": ["r²SCAN single point with electric field gradients (9 atoms, 2,304 k-points): 3.2 min on 4 vCPUs (Intel Xeon).", "r²SCAN single point with electric field gradients on a coarser k-mesh as a check (9 atoms, 1,092 k-points): 3.3 min on 4 vCPUs (Intel Xeon).", "r²SCAN single point (9 atoms, 480 k-points): 52 s on 4 vCPUs (AMD EPYC).", "Together these used 29 vCPU-minutes."]}}